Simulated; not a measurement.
{"formula": "SrY2S4", "space_group": "Pnma", "property": "point defect", "of": {"defect": "La on Sr's site"}, "method": {"name": "HSE06 supercell at one k-point, with the atoms held where r²SCAN left them after a search in PBEsol, and corrected for its size", "program": "VASP 6.6.1, with our DFT code for the band gap and the permittivities, and pydefect 0.10.1 for the correction", "known_error": "Twenty donors' levels were 0.13 eV from measured ones on average, but the eight deeper than 0.1 eV were 0.3 off and the worst 1.2."}, "notes": ["Charges from +1 to −1 were calculated, in a supercell of 84 atoms whose images lie 12.0 Å apart. There, at one mean-value k-point, away from Γ, VASP relaxed eight defect structures with PBEsol, and then, with r²SCAN, the best at each charge that the defect held. A relaxation stops, often at its first step in the second functional, once it is predicted to gain under 4 meV more in the first or 8 meV in the second, and that gain is counted. One that runs out of steps may have up to 50 meV left. The size correction (after Kumagai and Oba) uses a static permittivity of 14.5 to 17.0 by axis.", "Only the nearest neighbours are listed, so longer bonds may be left out.", "The remaining notes are on the crystal's structure and ground state.", "The gap in r²SCAN is typically 20 to 30% too narrow, by our tests."], "caution": "Some of these results are doubtful; see the notes after them.", "values": {"host_band_gap_eV": 2.76, "stable_charges": [1, 0], "transition_levels": [{"charges": "+1/0", "above_valence_band_eV": 2.73, "below_conduction_band_eV": 0.03, "kind": "shallow donor"}]}, "structure": {"cell": {"a": 12.039, "b": 3.992, "c": 14.347}, "sites": [["Sr", "4c", 0.2419, 0.25, 0.162], ["Y", "4c", 0.0666, 0.25, 0.3894], ["Y", "4c", 0.0817, 0.25, 0.8994], ["S", "4c", 0.0866, 0.25, 0.578], ["S", "4c", 0.2933, 0.25, 0.8257], ["S", "4c", 0.3707, 0.25, 0.5275], ["S", "4c", 0.4763, 0.25, 0.2842]], "relaxed_in": "r²SCAN", "starting_structure": "a calculated one from the Materials Project"}, "ground_state": {"method": "r²SCAN", "program": "our DFT code", "energy_above_hull_meV_per_atom": 0, "magnetic_order": "none"}, "notes_on_the_results": {"notes": ["VASP then ran HSE06 on three of the defect's structures and on the perfect cell, with the atoms held. Those are the states that were stable in r²SCAN or might become so, and the hybrid hasn't tested any other charge. The valence-band top is the perfect cell's highest level, moved by r²SCAN's step from its k-point to the true top, and the gap of 2.8 eV is HSE06's by our DFT code.", "As the Fermi level rises through the gap, the defect's charge goes from +1 to 0. (+1/0) is shallow: no deeper state of its electron was found, and a hydrogen-like model with a calculated band mass of 0.56 free-electron masses binds it by roughly 0.032 eV. No negative state was found to be stable in the gap (though the crossing (+1/−1) lies only 0.09 eV inside the conduction band).", "Counting from the valence-band top, the study from r²SCAN's energies, in the same gap, has (+1/0) shallow, about 0.032 eV from the conduction-band bottom by a hydrogen-like model.", "At a charge of +1, it has 8 S at 3.01 to 3.15 Å, where Sr had 8 S at 3.09 to 3.32 Å.", "Where La has a partly filled d or f shell, its levels are less sure, since its structures and spins are r²SCAN's, and a hybrid too can misplace such a shell. At a charge of −1 the extra electrons spread widely from each of the search's usual starting structures that settled in PBEsol, whose conduction band lies too low. So four distorted starting structures were relaxed again at a k-point where that band lies 0.55 eV higher. None gave a settled structure with those electrons localised in the gap. A DX centre isn't ruled out.", "A shallow level's depth isn't the hybrid's own, since the model takes its mass and permittivity from the study in r²SCAN. HSE06 often makes so wide a gap too narrow, by a few tenths of an eV or, in the widest, by over 2 eV, so levels may lie further from one edge or both than is given, and one just inside the true gap may be missed."]}, "run_times": {"this_property": ["Our DFT code, r²SCAN single point (28 atoms, 12 k-points): 19 s on 4 vCPUs (AMD EPYC).", "Our DFT code, HSE06 single point (28 atoms, 12 k-points): 1.8 min on 32 vCPUs (AMD EPYC).", "Our DFT code, r²SCAN single point with band energies (28 atoms, 32 k-points, bands at 4 k-points): 11 s on 16 vCPUs (AMD EPYC).", "Our DFT code, r²SCAN DFPT Γ-point phonons, permittivity and Born charges with their ground state (28 atoms, 24 k-points, further k-points of its own for the field's response): 2.8 min on 16 vCPUs (AMD EPYC).", "pydefect, finite-size charge corrections, 11 runs: 2 to 3 s each on 4 vCPUs, summing to 29 s.", "Its runs, timed or not, include those on the perfect crystal, and the semilocal search for the defect's structures."]}}